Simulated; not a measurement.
{"formula": "CaScHf2N4", "space_group": "Imma", "property": "band gap", "method": {"name": "HSE06, without phonons or spin–orbit coupling", "program": "dft", "known_error": "In our tests HSE06 closed several narrow gaps, of up to 0.3 eV, and an optical one of 0.75 eV. A zero can also be false where the real crystal has a lower symmetry."}, "notes": ["The calculation keeps the crystal's symmetry, so it could miss a gap that needs orbitals or charges to order, or atoms to pair."], "structure": {"cell": {"a": 6.463, "b": 6.541, "c": 9.195}, "sites": [["Ca", "4c", 0.25, 0.25, 0.25], ["Sc", "4a", 0, 0, 0], ["Hf", "4b", 0, 0, 0.5], ["Hf", "4d", 0.25, 0.25, 0.75], ["N", "8h", 0, 0.0204, 0.7456], ["N", "8i", 0.2445, 0.25, 0.5086]], "relaxed_in": "r²SCAN", "starting_structure": "a calculated one from the Alexandria database"}, "values": {"band_gap_eV": 0.0}, "ground_state": {"method": "r²SCAN", "program": "dft", "energy_above_hull_meV_per_atom": 27, "band_gap_eV": 0.0, "band_gap_with_spin_orbit_eV": 0.0, "magnetic_order": "none"}, "run_times": {"this_property": ["HSE06 single point with band energies (16 atoms, 75 k-points, bands at 7 k-points): 40 s on 16 vCPUs (AMD EPYC)."]}}